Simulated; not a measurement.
{"formula": "RbCl", "space_group": "Fm-3m", "property": "the electronic and static permittivities, Born charges and optical vibrations at Γ", "method": {"name": "the dielectric response, starting from the crystal as relaxed in HSEsol", "program": "our DFT code", "run_in": "HSEsol", "as_run": ["Our DFT code calculated the response to a field and the vibrations at Γ by perturbation theory in HSEsol, for the relaxed crystal."], "by_quantity": ["birefringence: HSEsol, of the electrons alone, at long wavelengths; in size", "refractive index: HSEsol, of the electrons alone, at long wavelengths"], "in_general": "Perturbation theory gives the electronic permittivity and, except in most magnets, the Born charges. Where it can't take the ground state's functional, another stands in. Harmonic vibrations give the ions' part. Against measurements, r²SCAN's electronic permittivity was typically 5% off (HSE06's 2%), at worst 31% high or 66% low, and the top frequency 3%. Across 120 crystals, r²SCAN's static permittivity was typically 4% off below 20, and 21% above. Our DFT code gives the electrons' response and force constants. A repeat uses VASP. Our own scripts take slopes where runs give only forces or Berry phases, impose symmetry and sum rules, find the modes, and apply Gonze and Lee's formulas."}, "notes": ["Our DFT code calculated the response to a field and the vibrations at Γ by perturbation theory in HSEsol, for the relaxed crystal."], "values": {"electronic_permittivity": 2.27, "static_permittivity": 5.1, "refractive_index": 1.508, "birefringence": 0, "lowest_optical_vibration_at_Γ_in_cm⁻¹": 116, "highest_vibration_at_Γ_without_the_longitudinal_shift_in_cm⁻¹": 116, "highest_vibration_at_Γ_with_the_longitudinal_shift_in_cm⁻¹": 173}, "structure": {"cell": {"a": 6.539}, "sites": [["Rb", "4a", 0, 0, 0], ["Cl", "4b", 0.5, 0.5, 0.5]], "relaxed_in": "HSEsol", "starting_structure": "a measured one from the Crystallography Open Database"}, "notes_on_the_results": {"notes": ["Electronic permittivity ε∞, with the ions held: 2.27. Well below the gap and above the vibrations, the mean gives a refractive index of 1.508.", "Born charges in e, as means over directions: Rb +1.16, Cl −1.16.", "Static permittivity, with the ions free and the cell held: 5.10. The ions' part comes from the vibration at 116 cm⁻¹, whose kinetic energy is 71% Cl and 29% Rb.", "Optical vibrations at Γ, without the longitudinal shift, in cm⁻¹: 116* (×3). Those marked * are infrared-active. With the field that a long polar wave brings, the highest frequency in any direction is 173 cm⁻¹."]}, "run_times": {"this_calculation": ["Our DFT code, HSEsol DFPT Γ-point phonons with their ground state (2 atoms, 5×5×5 k-mesh): 12 s on 16 vCPUs (Intel Xeon).", "Our DFT code, HSEsol single point (2 atoms, 4×4×4 k-mesh): 3 s on 16 vCPUs (Intel Xeon).", "Our DFT code, HSEsol DFPT permittivity and Born charges with their ground state (2 atoms, 4×4×4 k-mesh, 4×4×4 k-mesh for the field's response in a reduced basis, 3×3×3 k-mesh for the exact exchange in that response): 32 s on 16 vCPUs (Intel Xeon).", "Together these used 13 vCPU-minutes."]}}